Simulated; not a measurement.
{"formula": "NaCeP2S6", "space_group": "P-1", "property": "electric field gradients and quadrupole couplings", "method": {"name": "r²SCAN", "program": "dft", "known_error": "In our tests on 74 crystals, none a known magnet or with a U, 83 quadrupole couplings lay typically 10% from the measured ones, but small ones can be far off, and in four salts with nearly degenerate d orbitals Fe's Mössbauer splittings were mostly 1.6 to 3 times too large."}, "notes": ["The gradients are for atoms at rest. Vzz is the tensor's principal value of largest size. A coupling is the size of eQVzz/h, for the isotope's tabulated quadrupole moment Q (Stone, IAEA, INDC(NDS)-0833, 2021). A site's number counts its element's sites in the structure's order.", "Spin–orbit coupling is left out, which can move the gradients at and beside Ce. In our tests it moved some heavy elements' by next to nothing, and Bi's in Bi₂Se₃ by over half.", "The gradients are those of the magnetic state, whose order, uneven filling of the orbitals or slight distortion can give a site a gradient or an asymmetry that the structure's symmetry forbids. Where it makes a site's atoms differ, the largest is given. An NQR line leaves out the hyperfine field of that order, which would split it.", "The remaining notes are on the crystal's structure and ground state.", "r²SCAN leaves the 4f electron of trivalent Ce at the Fermi level, which can make an insulator a metal. A partly filled 4f shell has several states in r²SCAN, and a calculation can end in one that is up to 0.1 eV per atom above the lowest.", "r²SCAN can choose the wrong magnetic order, or give one to a crystal that really has none."], "caution": "Some of these results are doubtful; see the notes after them.", "structure": {"cell": {"a": 7.051, "b": 7.322, "c": 9.31, "alpha": 87.42, "beta": 87.11, "gamma": 87.46}, "sites": [["Na", "2i", 0.0231, 0.0974, 0.2204], ["Ce", "2i", 0.4848, 0.6159, 0.25], ["P", "2i", 0.1423, 0.5399, 0.5324], ["P", "2i", 0.4362, 0.8935, 0.9373], ["S", "2i", 0.1272, 0.5369, 0.75], ["S", "2i", 0.1909, 0.7856, 0.4362], ["S", "2i", 0.2086, 0.8063, 0.0587], ["S", "2i", 0.3269, 0.3379, 0.4604], ["S", "2i", 0.3557, 0.3099, 0.0628], ["S", "2i", 0.3764, 0.0093, 0.7442]], "relaxed_in": "r²SCAN", "starting_structure": "a guess, made by putting other elements into another crystal's structure, and relaxing or resizing it with learned potentials"}, "values": {"sites": {"Na": {"Vzz_1e21_V_per_m2": 0.75, "asymmetry": 0.91, "Vzz_axis": "towards a neighbouring S", "isotope": "23Na", "quadrupole_coupling_size_MHz": 1.89, "highest_NQR_line_MHz": 1.07}, "Ce": {"Vzz_1e21_V_per_m2": null}, "P1": {"Vzz_1e21_V_per_m2": 0.87, "asymmetry": 0.91}, "P2": {"Vzz_1e21_V_per_m2": 1.1, "asymmetry": 0.36}, "S1": {"Vzz_1e21_V_per_m2": 17.6, "asymmetry": 0.26, "isotope": "33S", "quadrupole_coupling_size_MHz": 29.6, "highest_NQR_line_MHz": 15.0}, "S2": {"Vzz_1e21_V_per_m2": 17.8, "asymmetry": 0.19, "isotope": "33S", "quadrupole_coupling_size_MHz": 29.8, "highest_NQR_line_MHz": 15.0}, "S3": {"Vzz_1e21_V_per_m2": 17.9, "asymmetry": 0.16, "isotope": "33S", "quadrupole_coupling_size_MHz": 30.1, "highest_NQR_line_MHz": 15.1}, "S4": {"Vzz_1e21_V_per_m2": 17.1, "asymmetry": 0.12, "isotope": "33S", "quadrupole_coupling_size_MHz": 28.7, "highest_NQR_line_MHz": 14.4}, "S5": {"Vzz_1e21_V_per_m2": 17.3, "asymmetry": 0.15, "isotope": "33S", "quadrupole_coupling_size_MHz": 29.0, "highest_NQR_line_MHz": 14.5}, "S6": {"Vzz_1e21_V_per_m2": 18.3, "asymmetry": 0.2, "isotope": "33S", "quadrupole_coupling_size_MHz": 30.7, "highest_NQR_line_MHz": 15.4}}}, "ground_state": {"method": "r²SCAN", "program": "dft", "energy_above_hull_meV_per_atom": 0, "magnetic_order": "ferromagnetic", "kind_of_order_is_decided_in_this_method": false}, "notes_on_the_results": {"notes": ["In 10²¹ V/m², Vzz comes out as +4.75 (asymmetry 0.51) at Ce. That isn't given as a value, since the f shell may be partly filled, and this calculation can't be relied on for which of its orbitals are filled.", "Where the asymmetry is near 1, Vzz's sign and axis say little.", "The remaining notes are on the crystal's structure and ground state.", "The magnetic order is undecided, since the lowest states are too close to rank with confidence.", "The gap depends on the order: in r²SCAN and on the same k-points, another state, with opposed spins and no net moment, has a gap that is 0.06 eV wider.", "Beside the open 4f shell of trivalent Ce, the gap in r²SCAN usually opens at the 4f levels, and one of this size was typically a third of HSE06's in our tests."]}, "run_times": {"this_property": ["r²SCAN single point with electric field gradients (20 atoms, 80 k-points, spin-polarised): 3.6 min on 16 vCPUs (Intel Xeon)."]}}